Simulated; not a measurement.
{"formula": "GaVMoO6", "space_group": "P4_2nm", "property": "refractive index and optical absorption", "method": {"name": "r²SCAN+U by independent particles, moved to HSE06's gap, without excitons, local fields, phonons or spin–orbit coupling", "program": "dft", "known_error": "We have no test on magnets, and in our tests on 54 other crystals with direct gaps over 1.2 eV, it missed the refractive index measured below the gap by 3% on average."}, "notes": ["In a magnet one shift for all transitions is crude, and those within an ion's own shell, which colour many such crystals, are missing.", "The onsets share the error of HSE06's gap. In our tests on 44 magnetic insulators of 3d metals, HSE06 missed the measured gap, mostly an edge of absorption, by 0.7 eV on average, and was usually too wide.", "The remaining notes are on the crystal's structure and ground state.", "The gap in r²SCAN+U may be too narrow, but a U on Mo or W can also open a gap in a crystal that is really a metal.", "r²SCAN+U can choose the wrong magnetic order, or give one to a crystal that really has none.", "A U can give moments to a compound with one d electron that really has none, as it does the metal SrVO₃, and VO₂, whose ions really pair."], "caution": "Some of these results are doubtful; see the notes after them.", "values": {"refractive_index_at_long_wavelengths": 2.58, "electronic_permittivity": 6.65, "refractive_index_at_589_nm": 2.89, "refractive_index_at_589_nm_by_polarisation": {"across c": 2.87, "along c": 2.92}, "birefringence_at_long_wavelengths": 0.016, "birefringence_at_589_nm": 0.052, "abbe_number": null, "onset_of_direct_absorption_at_1_per_μm_eV": 2.04, "onset_above_band_gap_eV": 0.21, "onset_of_direct_absorption_at_10_per_μm_eV": 3.01, "direct_absorption_at_589_nm_per_μm": 1.9, "efficiency_of_an_ideal_solar_cell_0.5_μm_thick_by_direct_absorption_percent": 20.0}, "structure": {"cell": {"a": 4.502, "c": 9.159}, "sites": [["Ga", "2a", 0, 0, 0], ["V", "2a", 0, 0, 0.3369], ["Mo", "2a", 0, 0, 0.665], ["O", "4c", 0.1957, 0.1957, 0.4982], ["O", "4c", 0.201, 0.201, 0.1691], ["O", "4c", 0.2054, 0.2054, 0.8336]], "relaxed_in": "r²SCAN+U (U = 1 eV on V and 2.7 eV on Mo)", "starting_structure": "a calculated one from the Alexandria database"}, "ground_state": {"method": "r²SCAN+U", "program": "dft", "energy_above_hull_meV_per_atom": 11, "magnetic_order": "antiferromagnetic"}, "notes_on_the_results": {"notes": ["Every transition is moved up by 0.45 eV, which makes the least direct gap 1.83 eV, as in HSE06. That is also its band gap.", "The transition across r²SCAN+U's least direct gap is forbidden or nearly so: its Kane energy 2|p|²/m is under 0.01 eV. The first transition at that point whose mean Kane energy is 1 eV or more lies 1.90 eV higher.", "The polarisations' onsets lie close together: their spread, from where one reaches 1 per μm to where all do, is 0.04 eV.", "Up to 9 eV, the mean ε₂, smoothed, has peaks of 7.8 at 4.1 eV and 5.7 at 8.3 eV.", "Light of 589 nm lies above the direct gap, so the index there is the real part of a complex one, which we haven't tested and which can change fast with the wavelength. The mean index rises by 0.2286 from 656 to 486 nm, for an Abbe number of 8.3, which doesn't count, since the crystal absorbs at or near those wavelengths.", "Sunlight (AM1.5G) offers 18.9 mA/cm² above the band gap of 1.83 eV, of which a film 500 nm thick on a mirror, with no reflection at its front, absorbs 14.3. With only the radiative loss of a perfect absorber with that gap, a film's efficiency would be 20.0%.", "HSE06 can hold up moments and open a false gap in a compound of a 4d or 5d metal that is really a metal, as many ruthenates and molybdates are."]}, "run_times": {"this_property": ["HSE06 single point with band energies, 2 runs (36 atoms, 32 k-points, spin-polarised): 93 s (bands at 1 k-point) and 1.7 min (bands at 3 k-points) on 32 vCPUs (AMD EPYC).", "r²SCAN+U single point with independent-particle optics, 2 runs (36 atoms, 100 k-points, spin-polarised): 59 s (1 k-point for the optics, 84 empty bands) and 19 min (129 empty bands) on 16 vCPUs (AMD EPYC).", "Together these used 7.0 vCPU-hours."]}}